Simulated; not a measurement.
{"formula": "Mg3IrO6", "space_group": "R-3", "property": "magnetic ordering temperature, exchange couplings and magnons", "method": {"name": "r²SCAN linear response, with a classical Monte Carlo", "program": "The DFT code and UppASD 6.0.2", "known_error": "On insulators it came within a fifth of the measured ordering temperature for 10 of 16 in our first test, but within a quarter for only 3 of 11 in a second, where it gave 0.5 to 5 times the measured one."}, "notes": ["The spins are turned slightly, with all the electrons free to relax, and the energy is mapped on E = −Σ J e·e over pairs of unit vectors, so a positive J favours parallel spins.", "The response is on a k-mesh of 128 points, with 212 empty bands and a smearing of 0.05 eV.", "The Curie–Weiss temperature is much rougher than an ordering temperature, and can have the wrong sign where couplings compete.", "A coupling's neighbours are the number of such pairs that an atom of its first site has, on average.", "With the same couplings, quantum spins S would have mean-field and Curie–Weiss temperatures (S + 1)/S times as large as these classical ones.", "An element's sites are numbered as they come in the structure.", "The values leave out spin–orbit coupling.", "The remaining notes are on the crystal's structure and ground state.", "With spin–orbit coupling a gap in r²SCAN is usually too narrow, so it needn't be nearer the real one than the gap without.", "The magnetic orders were compared without spin–orbit coupling, which is strong on Ir, and can change which is lowest.", "r²SCAN can choose the wrong magnetic order, or give one to a crystal that really has none."], "caution": "The crystal's structure or ground state is in some doubt; see the notes after the results.", "values": {"curie_temperature_K": 127, "mean_field_temperature_K": 171, "curie_weiss_temperature_K": -222, "model_keeps_the_order": true, "magnon_bandwidth_meV": 33, "mean_spins_with_what_they_induce_μB": {"Ir1": 2.8, "Ir2": 2.81}, "chief_couplings": [{"pair": "Ir1–Ir2", "distance_Å": 5.09, "neighbours": 2, "spins": "opposed", "J_meV": -7.4}, {"pair": "Ir1–Ir2", "distance_Å": 5.24, "neighbours": 6, "spins": "opposed", "J_meV": -5.97}, {"pair": "Ir1–Ir1", "distance_Å": 6.0, "neighbours": 6, "spins": "parallel", "J_meV": -1.01}, {"pair": "Ir2–Ir2", "distance_Å": 6.0, "neighbours": 6, "spins": "parallel", "J_meV": -0.98}]}, "structure": {"cell": {"a": 8.58, "c": 10.181}, "sites": [["Mg", "18f", 0.0423, 0.2677, 0.2072], ["Ir", "3a", 0, 0, 0], ["Ir", "3b", 0, 0, 0.5], ["O", "18f", 0.024, 0.1868, 0.8837], ["O", "18f", 0.0241, 0.2005, 0.3991]], "relaxed_in": "r²SCAN", "starting_structure": "a calculated one from the Alexandria database"}, "ground_state": {"method": "r²SCAN", "program": "dft", "energy_above_hull_meV_per_atom": 27, "magnetic_order": "ferrimagnetic"}, "notes_on_the_results": {"notes": ["In this calculation it is an insulator. The moments on O1 (0.15 μB) and O2 (0.14 μB) count as induced, and not as spins.", "All of one atom's couplings add up to: Ir1 +43.6, Ir2 +44.9 meV. In such a sum each counts as positive where it favours this order. The model fades them out between 7 and 14 Å, and each sum is of the faded ones, though the chief couplings are given whole. In the model, parallel spins lie 51 meV per spin above this order, with the structure held.", "In the model this order is stable against every small turn, so no spiral, canting or other order lies lower.", "The magnons are from linear spin-wave theory without anisotropy, and long waves travel at 15 km/s.", "The remaining notes are on the crystal's structure and ground state.", "Its opposed Ir moments are equal, as in an antiferromagnet, and it counts as ferrimagnetic only because no symmetry relates their sites.", "Without a U, the gap in r²SCAN of a compound with moments on an open d shell can be several times too narrow."]}, "run_times": {"this_property": ["r²SCAN single point (20 atoms, 81 k-points, spin-polarised, light settings): 31 s on 4 vCPUs (AMD EPYC).", "r²SCAN single point with exchange couplings (20 atoms, 128 k-points, spin-polarised): 5.3 min on 16 vCPUs (AMD EPYC).", "UppASD, classical Heisenberg Monte Carlo temperature scan with the model's ground state and spin waves (2 spins and 112 couplings per cell, supercells of some thousands of spins): 17 s on 16 vCPUs (Intel Xeon).", "Together these used 92 vCPU-minutes."]}}